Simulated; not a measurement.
{"formula": "BaGa2GeSe6", "space_group": "P1", "property": "spin–orbit splittings at the band edges", "method": {"name": "r²SCAN with spin–orbit coupling", "program": "dft", "known_error": "In our tests on 11 semiconductors with no atom heavier than tellurium, r²SCAN's split-off energies were typically 5% under the measured ones (in Carrier and Wei, arXiv:cond-mat/0403409), while its gaps are usually too narrow, and its spin splittings have had only one test against measurement (Sakano et al., arXiv:1205.3005)."}, "notes": ["The bands, and so the gap, were made self-consistent with spin–orbit coupling, with no atom moved.", "Coordinates of k are in the reciprocal axes of the conventional cell.", "The remaining notes are on the crystal's structure and ground state.", "The gap in r²SCAN+rVV10 is typically 20 to 30% too narrow, by our tests."], "structure": {"cell": {"a": 6.482, "b": 6.543, "c": 6.621, "alpha": 99.33, "beta": 102.23, "gamma": 99.08}, "sites": [["Ba", "1a", 0, 0, 0], ["Ga", "1a", 0.5412, 0.394, 0.8313], ["Ga", "1a", 0.806, 0.5329, 0.4162], ["Ge", "1a", 0.389, 0.8206, 0.5576], ["Se", "1a", 0.1259, 0.5893, 0.2783], ["Se", "1a", 0.2496, 0.1347, 0.5843], ["Se", "1a", 0.4455, 0.7372, 0.8956], ["Se", "1a", 0.5755, 0.2554, 0.1467], ["Se", "1a", 0.7219, 0.881, 0.4672], ["Se", "1a", 0.8866, 0.4474, 0.7573]], "relaxed_in": "r²SCAN+rVV10", "starting_structure": "a calculated one from the Materials Project"}, "values": {"r²SCAN_gap_without_the_coupling_eV": 2.27, "r²SCAN_gap_with_the_coupling_eV": 2.19, "valence_top_at": "near k = (0.01, 0.01, −0.02)", "conduction_bottom_at": "near k = (0.35, 0.33, −0.5)", "valence_split_off_energy_eV": 0.39, "valence_spin_splitting_meV": 5, "valence_spin_splitting_coefficient_α_eV_Å": 0.14, "conduction_spin_splitting_meV": 28}, "measured": ["Measured on BaGa2GeSe6 (R3): band gap 2.81 eV.", "Measured on BaGa2GeSe6 (alloy, R3): band gap 2.22 eV.", "Measured on BaGa2GeSe6 (trigonal, R3): band gap 2.22 eV."], "ground_state": {"method": "r²SCAN+rVV10", "program": "dft", "energy_above_hull_meV_per_atom": 0, "magnetic_order": "none"}, "notes_on_the_results": {"notes": ["Without the coupling, the valence edge at Γ has three levels within 290 meV. With it, the second pair of levels there lies 195 meV lower than the first, and the third 530 meV lower. That fits one threefold level which the crystal field has split, with a split-off energy of 385 meV, though the levels' orbitals weren't examined.", "Without the coupling, the conduction edge isn't a threefold level that lies clear of the other bands, so it gets no split-off energy.", "Spins at the valence edge: the band's two branches lie 4.8 meV apart. The edge lies 0.022 Å⁻¹ from Γ, where time reversal makes them meet, and 1.2 meV higher than the band there. Near Γ they part by 2αk, with a linear coefficient α of 0.14 eV Å roughly across [1 2 3] and next to nothing along it. The spins circle round the point at right angles to k, in Rashba's pattern. Their component along any one axis makes up at most 59% of their squared length, with each direction of k weighted by its splitting squared. But the spin–orbit field that splits the branches keeps less to one axis than the spins do, since they follow it more fully along some axes than along others. The field's share, which is the largest α² over the sum of α² along α's three principal axes, is 55%, and counts as the overall share. Rashba's pattern makes up 90% of the spins' squared length, with the same weights.", "Spins at the conduction edge: the band's two branches lie 28 meV apart, with their spins roughly along [0 1 −3]. The edge is a valley away from the k-points at which time reversal makes them meet, so it has no linear coefficient. Of such points the band comes nearest to the edge at the zone-boundary point k = (0.5, 0, −0.5), 34 meV higher, near which its branches part by 2αk, with α of 0.14 eV Å roughly along [1 1 3], 0.08 roughly along [2 −1 0], and next to nothing at right angles to both."]}, "run_times": {"this_property": ["r²SCAN single point (10 atoms, 48 k-points): 21 s on 4 vCPUs (AMD EPYC).", "r²SCAN single point (10 atoms, 168 k-points): 16 s on 16 vCPUs (AMD EPYC).", "r²SCAN single point with band energies (10 atoms, 48 k-points, bands at 154 k-points): 21 s on 16 vCPUs (AMD EPYC).", "r²SCAN single point with band energies, 2 runs (10 atoms, 48 k-points): 25 s (bands at 30 k-points) and 26 s (bands at 44 k-points) on 4 vCPUs (AMD EPYC).", "r²SCAN+SOC single point with band energies (10 atoms, 48 k-points, with a search for the band edges over many further k-points): 77 s on 16 vCPUs (AMD EPYC).", "Together these used 35 vCPU-minutes."]}}